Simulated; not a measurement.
{"formula": "Zn2MnTa2O8", "space_group": "C2/c", "property": "infrared spectrum", "method": {"name": "r²SCAN+U (U = 1.7 eV on Mn), from the harmonic vibrations at Γ and the Born charges, with those charges from Berry phases, and with the electronic permittivity in HSE06", "program": "dft", "known_error": "In our tests of r²SCAN on 200 measured infrared and Raman lines of 41 crystals, half of the frequencies were within 1.6% and nine in ten within 7%, soft ones worst, but no intensity was compared with a measurement; none of those tests was on a magnet."}, "notes": ["By symmetry, the optical modes are 19Ag + 20Bg, seen in Raman spectra alone; and 18Au + 18Bu, seen in infrared spectra alone.", "The lines are at their harmonic, transverse frequencies. Stability away from Γ wasn't calculated. Intensities are areas, averaged over directions and for a mole of the formula as it's written. A relative one has the largest as 100, and is null where symmetry forbids the line. Brackets give the direction of the field that is absorbed. Only the main shares of the kinetic energy are given. A line with no motion named may still stretch bonds.", "The values leave out spin–orbit coupling.", "The remaining notes are on the crystal's structure and ground state.", "In our tests on oxides of divalent Mn or Ni, the gap in r²SCAN with a U was mostly too narrow, by up to 1.8 eV.", "r²SCAN+U can choose the wrong magnetic order, or give one to a crystal that really has none."], "caution": "Some of these results are doubtful; see the notes after them.", "values": {"infrared_active_lines": 36, "strongest_line_cm-1": 301, "its_intensity_km_per_mol": 1293, "total_intensity_km_per_mol": 11747, "highest_polar_longitudinal_frequency_cm-1": 847, "lines": [{"frequency_cm-1": 62, "symmetry": "Ag", "relative_intensity": null, "raman_active": true, "kinetic_energy": "Ta 68%, O 16%, Zn 16%"}, {"frequency_cm-1": 64, "symmetry": "Bg", "relative_intensity": null, "raman_active": true, "kinetic_energy": "Ta 56%, Zn 26%, O 17%"}, {"frequency_cm-1": 79, "symmetry": "Au (∥ b)", "relative_intensity": 1, "raman_active": false, "kinetic_energy": "Zn 48%, Ta 46%"}, {"frequency_cm-1": 97, "symmetry": "Bg", "relative_intensity": null, "raman_active": true, "kinetic_energy": "Ta 50%, Zn 41%"}, {"frequency_cm-1": 102, "symmetry": "Ag", "relative_intensity": null, "raman_active": true, "kinetic_energy": "Zn 76%"}, {"frequency_cm-1": 110, "symmetry": "Bu (⊥ b)", "relative_intensity": 6, "raman_active": false, "kinetic_energy": "Zn 63%, Ta 19%, O 16%"}, {"frequency_cm-1": 115, "symmetry": "Au (∥ b)", "relative_intensity": 0, "raman_active": false, "kinetic_energy": "Zn 51%, Mn 18%, O 18%"}, {"frequency_cm-1": 115, "symmetry": "Bu (⊥ b)", "relative_intensity": 5, "raman_active": false, "kinetic_energy": "Ta 29%, O 26%, Zn 24%"}, {"frequency_cm-1": 121, "symmetry": "Bg", "relative_intensity": null, "raman_active": true, "kinetic_energy": "Ta 50%, Zn 38%"}, {"frequency_cm-1": 122, "symmetry": "Ag", "relative_intensity": null, "raman_active": true, "kinetic_energy": "Ta 49%, Zn 22%, Mn 19%"}, {"frequency_cm-1": 139, "symmetry": "Ag", "relative_intensity": null, "raman_active": true, "kinetic_energy": "Ta 73%, O 21%"}, {"frequency_cm-1": 150, "symmetry": "Bg", "relative_intensity": null, "raman_active": true, "kinetic_energy": "Mn 52%, Ta 21%, Zn 18%"}, {"frequency_cm-1": 155, "symmetry": "Bg", "relative_intensity": null, "raman_active": true, "kinetic_energy": "O 49%, Mn 34%"}, {"frequency_cm-1": 158, "symmetry": "Au (∥ b)", "relative_intensity": 0, "raman_active": false, "kinetic_energy": "Zn 64%, Ta 24%"}, {"frequency_cm-1": 158, "symmetry": "Bu (⊥ b)", "relative_intensity": 6, "raman_active": false, "kinetic_energy": "Ta 42%, O 26%, Mn 23%"}, {"frequency_cm-1": 161, "symmetry": "Ag", "relative_intensity": null, "raman_active": true, "kinetic_energy": "Zn 75%"}, {"frequency_cm-1": 166, "symmetry": "Au (∥ b)", "relative_intensity": 3, "raman_active": false, "kinetic_energy": "Zn 45%, O 33%, Ta 22%"}, {"frequency_cm-1": 168, "symmetry": "Bu (⊥ b)", "relative_intensity": 34, "raman_active": false, "kinetic_energy": "Mn 34%, Zn 25%, O 22%"}, {"frequency_cm-1": 185, "symmetry": "Bg", "relative_intensity": null, "raman_active": true, "kinetic_energy": "Ta 43%, O 27%, Mn 23%"}, {"frequency_cm-1": 185, "symmetry": "Bu (⊥ b)", "relative_intensity": 10, "raman_active": false, "kinetic_energy": "Mn 47%, O 38%"}, {"frequency_cm-1": 186, "symmetry": "Au (∥ b)", "relative_intensity": 12, "raman_active": false, "kinetic_energy": "Mn 62%, Ta 21%"}, {"frequency_cm-1": 188, "symmetry": "Ag", "relative_intensity": null, "raman_active": true, "kinetic_energy": "Zn 55%, Mn 22%"}, {"frequency_cm-1": 211, "symmetry": "Ag", "relative_intensity": null, "raman_active": true, "kinetic_energy": "Mn 41%, Ta 31%, Zn 19%"}, {"frequency_cm-1": 214, "symmetry": "Bg", "relative_intensity": null, "raman_active": true, "kinetic_energy": "Mn 52%, Zn 29%"}, {"frequency_cm-1": 219, "symmetry": "Au (∥ b)", "relative_intensity": 6, "raman_active": false, "kinetic_energy": "Ta 75%"}, {"frequency_cm-1": 224, "symmetry": "Au (∥ b)", "relative_intensity": 6, "raman_active": false, "kinetic_energy": "O 48%, Zn 32%, Ta 20%"}, {"frequency_cm-1": 225, "symmetry": "Bu (⊥ b)", "relative_intensity": 41, "raman_active": false, "kinetic_energy": "Zn 60%, O 31%"}, {"frequency_cm-1": 239, "symmetry": "Bu (⊥ b)", "relative_intensity": 35, "raman_active": false, "kinetic_energy": "O 55%, Mn 27%"}, {"frequency_cm-1": 240, "symmetry": "Ag", "relative_intensity": null, "raman_active": true, "kinetic_energy": "O 81%"}, {"frequency_cm-1": 262, "symmetry": "Bg", "relative_intensity": null, "raman_active": true, "kinetic_energy": "Zn 73%"}, {"frequency_cm-1": 268, "symmetry": "Bu (⊥ b)", "relative_intensity": 25, "raman_active": false, "kinetic_energy": "O 46%, Ta 27%, Zn 20%"}, {"frequency_cm-1": 269, "symmetry": "Bg", "relative_intensity": null, "raman_active": true, "kinetic_energy": "O 91%"}, {"frequency_cm-1": 272, "symmetry": "Ag", "relative_intensity": null, "raman_active": true, "kinetic_energy": "O 85%"}, {"frequency_cm-1": 276, "symmetry": "Bg", "relative_intensity": null, "raman_active": true, "kinetic_energy": "O 48%, Zn 20%, Mn 16%"}, {"frequency_cm-1": 276, "symmetry": "Au (∥ b)", "relative_intensity": 0, "raman_active": false, "kinetic_energy": "O 94%"}, {"frequency_cm-1": 286, "symmetry": "Bu (⊥ b)", "relative_intensity": 12, "raman_active": false, "kinetic_energy": "O 87%"}, {"frequency_cm-1": 292, "symmetry": "Bg", "relative_intensity": null, "raman_active": true, "kinetic_energy": "O 69%"}, {"frequency_cm-1": 297, "symmetry": "Ag", "relative_intensity": null, "raman_active": true, "kinetic_energy": "O 92%"}, {"frequency_cm-1": 301, "symmetry": "Bu (⊥ b)", "relative_intensity": 100, "raman_active": false, "kinetic_energy": "O 76%"}, {"frequency_cm-1": 310, "symmetry": "Au (∥ b)", "relative_intensity": 14, "raman_active": false, "kinetic_energy": "O 95%"}, {"frequency_cm-1": 326, "symmetry": "Au (∥ b)", "relative_intensity": 29, "raman_active": false, "kinetic_energy": "O 93%"}, {"frequency_cm-1": 327, "symmetry": "Ag", "relative_intensity": null, "raman_active": true, "kinetic_energy": "O 94%"}, {"frequency_cm-1": 341, "symmetry": "Bg", "relative_intensity": null, "raman_active": true, "kinetic_energy": "O 73%, Zn 17%"}, {"frequency_cm-1": 381, "symmetry": "Bu (⊥ b)", "relative_intensity": 35, "raman_active": false, "kinetic_energy": "O 82%", "motion": "stretches Zn–O"}, {"frequency_cm-1": 383, "symmetry": "Au (∥ b)", "relative_intensity": 41, "raman_active": false, "kinetic_energy": "O 93%"}, {"frequency_cm-1": 386, "symmetry": "Bg", "relative_intensity": null, "raman_active": true, "kinetic_energy": "O 97%"}, {"frequency_cm-1": 387, "symmetry": "Ag", "relative_intensity": null, "raman_active": true, "kinetic_energy": "O 94%", "motion": "stretches Zn–O"}, {"frequency_cm-1": 410, "symmetry": "Ag", "relative_intensity": null, "raman_active": true, "kinetic_energy": "O 96%"}, {"frequency_cm-1": 413, "symmetry": "Bu (⊥ b)", "relative_intensity": 52, "raman_active": false, "kinetic_energy": "O 86%"}, {"frequency_cm-1": 426, "symmetry": "Au (∥ b)", "relative_intensity": 43, "raman_active": false, "kinetic_energy": "O 96%"}, {"frequency_cm-1": 445, "symmetry": "Bg", "relative_intensity": null, "raman_active": true, "kinetic_energy": "O 95%"}, {"frequency_cm-1": 471, "symmetry": "Au (∥ b)", "relative_intensity": 33, "raman_active": false, "kinetic_energy": "O 92%", "motion": "stretches Zn–O"}, {"frequency_cm-1": 489, "symmetry": "Bu (⊥ b)", "relative_intensity": 71, "raman_active": false, "kinetic_energy": "O 91%", "motion": "stretches Zn–O"}, {"frequency_cm-1": 501, "symmetry": "Bg", "relative_intensity": null, "raman_active": true, "kinetic_energy": "O 97%", "motion": "stretches Ta–O"}, {"frequency_cm-1": 504, "symmetry": "Bu (⊥ b)", "relative_intensity": 49, "raman_active": false, "kinetic_energy": "O 93%", "motion": "stretches Ta–O and Zn–O"}, {"frequency_cm-1": 504, "symmetry": "Ag", "relative_intensity": null, "raman_active": true, "kinetic_energy": "O 93%", "motion": "stretches Ta–O and Zn–O"}, {"frequency_cm-1": 520, "symmetry": "Ag", "relative_intensity": null, "raman_active": true, "kinetic_energy": "O 95%", "motion": "stretches Zn–O and Ta–O"}, {"frequency_cm-1": 525, "symmetry": "Au (∥ b)", "relative_intensity": 31, "raman_active": false, "kinetic_energy": "O 98%", "motion": "stretches Ta–O"}, {"frequency_cm-1": 526, "symmetry": "Bu (⊥ b)", "relative_intensity": 19, "raman_active": false, "kinetic_energy": "O 99%", "motion": "stretches Ta–O"}, {"frequency_cm-1": 535, "symmetry": "Ag", "relative_intensity": null, "raman_active": true, "kinetic_energy": "O 98%", "motion": "stretches Ta–O and Zn–O"}, {"frequency_cm-1": 536, "symmetry": "Bg", "relative_intensity": null, "raman_active": true, "kinetic_energy": "O 97%", "motion": "stretches Zn–O"}, {"frequency_cm-1": 552, "symmetry": "Bg", "relative_intensity": null, "raman_active": true, "kinetic_energy": "O 98%", "motion": "stretches Ta–O"}, {"frequency_cm-1": 572, "symmetry": "Au (∥ b)", "relative_intensity": 6, "raman_active": false, "kinetic_energy": "O 98%", "motion": "stretches Ta–O"}, {"frequency_cm-1": 606, "symmetry": "Ag", "relative_intensity": null, "raman_active": true, "kinetic_energy": "O 95%", "motion": "stretches Ta–O"}, {"frequency_cm-1": 620, "symmetry": "Bu (⊥ b)", "relative_intensity": 9, "raman_active": false, "kinetic_energy": "O 98%", "motion": "stretches Ta–O"}, {"frequency_cm-1": 630, "symmetry": "Bg", "relative_intensity": null, "raman_active": true, "kinetic_energy": "O 98%", "motion": "stretches Zn–O and Ta–O"}, {"frequency_cm-1": 635, "symmetry": "Au (∥ b)", "relative_intensity": 0, "raman_active": false, "kinetic_energy": "O 97%", "motion": "stretches Ta–O and Zn–O"}, {"frequency_cm-1": 639, "symmetry": "Bu (⊥ b)", "relative_intensity": 80, "raman_active": false, "kinetic_energy": "O 95%", "motion": "stretches Ta–O"}, {"frequency_cm-1": 661, "symmetry": "Au (∥ b)", "relative_intensity": 41, "raman_active": false, "kinetic_energy": "O 94%", "motion": "stretches Ta–O"}, {"frequency_cm-1": 671, "symmetry": "Bg", "relative_intensity": null, "raman_active": true, "kinetic_energy": "O 95%", "motion": "stretches Ta–O"}, {"frequency_cm-1": 720, "symmetry": "Ag", "relative_intensity": null, "raman_active": true, "kinetic_energy": "O 95%", "motion": "stretches Ta–O"}, {"frequency_cm-1": 789, "symmetry": "Au (∥ b)", "relative_intensity": 22, "raman_active": false, "kinetic_energy": "O 98%", "motion": "stretches Ta–O"}, {"frequency_cm-1": 802, "symmetry": "Bu (⊥ b)", "relative_intensity": 29, "raman_active": false, "kinetic_energy": "O 95%", "motion": "stretches Ta–O"}, {"frequency_cm-1": 806, "symmetry": "Bg", "relative_intensity": null, "raman_active": true, "kinetic_energy": "O 98%", "motion": "stretches Ta–O"}, {"frequency_cm-1": 849, "symmetry": "Ag", "relative_intensity": null, "raman_active": true, "kinetic_energy": "O 94%", "motion": "stretches Ta–O"}]}, "structure": {"cell": {"a": 19.35, "b": 5.911, "c": 5.243, "beta": 90.22}, "sites": [["Zn", "8f", 0.22, 0.1522, 0.2341], ["Mn", "4e", 0, 0.156, 0.25], ["Ta", "8f", 0.1173, 0.3404, 0.7339], ["O", "8f", 0.0609, 0.1254, 0.5935], ["O", "8f", 0.0718, 0.3908, 0.0656], ["O", "8f", 0.1805, 0.396, 0.4354], ["O", "8f", 0.1941, 0.1466, 0.8649]], "relaxed_in": "r²SCAN+U (U = 1.7 eV on Mn)", "starting_structure": "a measured one from the Crystallography Open Database"}, "ground_state": {"method": "r²SCAN+U", "program": "dft", "energy_above_hull_meV_per_atom": 8, "magnetic_order": "antiferromagnetic"}, "notes_on_the_results": {"notes": ["The field's k-mesh was a little too coarse. So HSE06's response is corrected by half of the change that PBEsol+U shows from that mesh to a converged one, since HSE06's electronic permittivity changed by about that share in our tests. Uncorrected, the mean electronic permittivity is 4.13. In our tests HSE06's electronic permittivity was 5% below the measured one in MnO, and 7 to 25% below PBEsol+U's in four oxides.", "The second strongest line, at 639 cm⁻¹, is 80% as strong as the strongest, so a small error could make them change places.", "The Born charges, as means over directions and each element's atoms, are 2.34 for Zn, 2.82 for Mn, 5.73 for Ta and −2.37 for O."]}, "run_times": {"this_property": ["r²SCAN+U finite-difference Γ-point phonons with their ground state (26 atoms, 36 k-points, spin-polarised): 19 min on 16 vCPUs (AMD EPYC).", "r²SCAN+U single point with Berry-phase polarisation, 33 runs (26 atoms, 80 k-points, spin-polarised): 71 s to 4.1 min each on 16 vCPUs, summing to 69 min.", "r²SCAN+U single point with Berry-phase polarisation, 7 runs (26 atoms, 80 k-points, spin-polarised): 18 to 20 s each on one H100 GPU, summing to 2.1 min.", "HSE06 single point (26 atoms, 9 k-points, spin-polarised): 29 s on 16 vCPUs (AMD EPYC).", "HSE06 DFPT permittivity and Born charges with their ground state (26 atoms, 9 k-points, spin-polarised): 12 min on 16 vCPUs (AMD EPYC).", "PBEsol+U single point, 2 runs (26 atoms, spin-polarised): 37 s (36 k-points) and 85 s (128 k-points) on 4 vCPUs (Intel Xeon 6975P-C).", "PBEsol+U single point with band energies, 3 runs (26 atoms, 128 k-points, spin-polarised): from 97 s (bands at 15 k-points) to 3.4 min (bands at 74 k-points) on 4 vCPUs (Intel Xeon), summing to 7.5 min.", "PBEsol+U DFPT permittivity and Born charges with their ground state (26 atoms, 9 k-points, spin-polarised): 9.0 min on 4 vCPUs (AMD EPYC 7R43).", "PBEsol+U DFPT permittivity and Born charges with their ground state (26 atoms, 36 k-points, 240-point k-mesh for the field's response in a reduced basis, spin-polarised): 4.5 min on 32 vCPUs (Intel Xeon).", "Together these used 30 vCPU-hours and 2.1 min of an H100."]}}